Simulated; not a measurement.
{"series": "Guests put into the same voids of amorphous TaB₂, in which only the guest changes", "guest": "In", "host": "amorphous TaB₂", "what": "One extra In atom, put in turn into each cell's roomiest void and the roomiest that lies 4.5 Å or more from that, and the lowest way that was found out of the place in which it comes to rest. That can be the site of a host atom, which it has pushed away. These are single hops, often uphill or with neighbours moving too, and not a path across the film.", "method": "Plane-wave PAW DFT in our DFT code, in neutral cells at the host's own lattice, with a Gaussian smearing of 0.1 eV and no vibrational terms. r²SCAN relaxed the atoms to about 0.025 eV/Å, and ran climbing-image elastic bands to 0.06, at the one k-point (¼, ¼, ¼) and without the program's default test that a top has only one unstable direction. Its energies are single points with a search for lower electronic states, on a shifted 2×2×2 mesh, with a smooth cutoff centred on 510 eV, and are extrapolated to no smearing. PBEsol and RPBE have the same structures, scaled to the host's volume in that functional, with no relaxation or search of their own, so a very low barrier can come out negative. They start from r²SCAN's state, or for a foreign guest from V to Ni afresh, with a moment on it.", "search": "The learned potential PET-MAD-S 1.6 let the guest fall, up to six times, to any lower state that it found within 2 Å or behind a barrier under 0.3 eV. It then pulled it in up to 16 directions until it rested in a well 2 Å or more away, and relaxed up to six of those paths. r²SCAN ran up to four of the lowest. From r²SCAN's start, another learned potential then made bands to up to 32 points around the guest, and r²SCAN ran up to three of the lowest. Where r²SCAN met a lower start, both searches proposed again from there, for up to six rounds in all. r²SCAN's lowest band from the last start that moves the guest 1.8 Å or more is given, with any that ends in a well preferred. In 1 of the voids a like guest's result pointed to a much lower path or site, so its path, or its whole structure with this guest in its place, was tried too, with more rounds from any lower start. ", "definitions": "The solution energy is the cell's with the guest, less the host's and that of an atom of the guest's element. Where the host relaxed to a lower state once the guest was taken out, that state is the reference (host_settled_by_eV). The barrier is the path's top over its start, and the top over the element is the sum of those two. Any settling of the glass along the path counts in its top and end. An element's reference is its crystal, relaxed in each functional: body-centred tetragonal In. A rate is (kT/h) exp(−barrier/kT), with that prefactor assumed, for a guest that is already at the start. It ignores the hop back, and so is no rate of diffusion. Neighbours lie within 0.45 Å of the sum of the two covalent radii. Charges and volumes are Bader's, and are null where the program warned of unstable basins at or beside the guest, and for Be, whose charges proved erratic. Moments are Hirshfeld's, and in a host that is otherwise no magnet a small one on the cell alone may be an artefact. atoms_near lists those within 3.6 Å of the guest, by their x, y and z from it in Å. band is at the one k-point, and gives each image's distance of the guest from its start in Å, and its energy in eV. Of the other bands, an unfinished one was usually stopped as too high, so its top is no saddle, and one to no well ends under 0.05 eV below its top. band's_warnings are the program's own codes. estimated_change_at_a_relaxed_volume_eV comes from the pressures and the bulk modulus, and isn't included in any value.", "lab_check": "This missed its check. It rests on three loose measurements of Cu's activation energy, with a mark of 25% on average. The last probably includes the energy of solution, and our mean top over the element is 58% under it. We found no value that we could use for amorphous Ta–N, Ta–Si–N, Ti–Si–N, W–N or a carbide. In 32 scored cases in metallic glasses the same barrier was on average 53% off, and too low in all. So these single hops' barriers and rates shouldn't be taken for those of long-range diffusion. No solution energy was checked.", "known_errors": "Sites differ, so in nitrides and carbides a case's mean solution energy has a standard error of about 0.24 eV (34% of its typical size), and its mean barrier one of 0.23 eV (18%). In other hosts those are 0.16 eV (26%) and 0.18 eV (16%). A missed path leaves a barrier too high, and a missed site leaves a solution energy too high and usually its barrier too low. A settling of the glass that no run exposed counts as binding, and leaves a solution energy too low. The later rounds of the search lowered the first round's top by over 0.1 eV in 161 of 791 voids. In 5% of hops the motion across the top is chiefly the host's, so the barrier of the guest's own step may differ. In 15 cases, a search twice as hard from another seed moved 90 solution energies by a mean of 0.24 eV (31% of their mean size): 22 down and 14 up by over 0.1 eV, and at worst by 2.0. It moved 88 barriers by a mean of 0.29 eV (22% of their mean size): 22 down and 24 up by over 0.1 eV, and at worst by 2.5. It moved those 15 cases' mean barriers by a mean of 0.16 eV (12% of their mean size). Going from the one k-point to the mesh moved 1309 barriers of voids and vacancies by a mean of 0.05 eV (5% of their mean size), and a 3×3×3 mesh then moved 16 voids' barriers by a mean of 0.02 eV (1% of their mean size). VASP's r²SCAN, on the same structures, differed from 23 barriers by a mean of 0.005 eV (0.5% of their mean size). The test of a top's order left 13 voids' barriers unchanged, 12 of them in metallic glasses. Three more, in trial cells of nitrides, gave no comparison, as the repeat found a lower start. No larger cell was tried.", "the_host": {"cells": "3 periodic cells with no surface, chosen from four or five for a low energy and no strong Bragg peak, though so small a cell can be partly ordered or demixed. Learned potentials quenched them from the melt (NEP89, under 1 GPa, at about 40 K/ps). The learned PET-MAD-S 1.6 annealed each briefly and kept whichever of 520 or more local disturbances, swaps of unlike atoms among them, lowered it, and r²SCAN relaxed it to about zero stress. Such a glass can still settle further, and a deposited film can be more porous, less pure or crystalline.", "atoms_in_a_cell": {"B": 80, "Ta": 40}, "in_r²SCAN_without_spin": {"density_g_cm3": 11.28, "one_cell's_rough_bulk_modulus_GPa": 250, "states_at_the_Fermi_level_per_eV_and_atom": 0.24, "mean_Bader_charges_e": {"B": -0.72, "Ta": 1.44}}}, "over_the_voids": {"solution_energy_eV": {"count": 6, "mean": {"r²SCAN": 3.74, "PBEsol": 3.38, "RPBE": 3.77}, "r²SCAN's_range": [3.21], "r²SCAN's_standard_error": 0.18, "methods'_agreement_beyond_0.05_eV": {"on_each_member's_sign": {"agree": 6, "disagree": 0}, "on_each_pair's_order": {"agree": 13, "disagree": 0, "too_close_to_tell": 2}}}, "barrier_eV": {"count": 6, "mean": {"r²SCAN": 2.13, "PBEsol": 2.23, "RPBE": 2.01}, "r²SCAN's_range": [3.06], "r²SCAN's_standard_error": 0.31, "methods'_agreement_beyond_0.05_eV": {"on_each_member's_sign": {"agree": 6, "disagree": 0}, "on_each_pair's_order": {"agree": 12, "disagree": 0, "too_close_to_tell": 3}}}, "top_over_the_element_eV": {"count": 6, "mean": {"r²SCAN": 5.87, "PBEsol": 5.61, "RPBE": 5.78}, "r²SCAN's_range": [6.53], "r²SCAN's_standard_error": 0.35, "methods'_agreement_beyond_0.05_eV": {"on_each_member's_sign": {"agree": 6, "disagree": 0}, "on_each_pair's_order": {"agree": 12, "disagree": 2, "too_close_to_tell": 1}}}}, "voids": [{"cell": 1, "took_the_site_of_a_host_atom": "B", "solution_energy_eV": {"r²SCAN": 3.47, "PBEsol": 3.17, "RPBE": 3.52}, "barrier_eV": {"r²SCAN": 3.06, "PBEsol": 3.15, "RPBE": 2.87}, "top_over_the_element_eV": {"r²SCAN": 6.53, "PBEsol": 6.32, "RPBE": 6.39}, "end_over_start_eV": {"r²SCAN": 2.29, "PBEsol": 2.5, "RPBE": 2.16}, "log10_of_the_hop's_rate_per_s": {"100 °C": {"r²SCAN": -28.5, "PBEsol": -29.6, "RPBE": -25.9, "spread": 3.7}, "400 °C": {"r²SCAN": -9.8, "PBEsol": -10.4, "RPBE": -8.3, "spread": 2.1}}, "in_r²SCAN": {"start's_distance_from_the_void_Å": 1.7, "at_the_start": {"neighbours": {"B": {"count": 1, "shortest_Å": 2.14, "mean_Å": 2.14}, "Ta": {"count": 6, "shortest_Å": 2.61, "mean_Å": 2.81}}, "charge_e": 0.01, "volume_Å³": 16.5, "moment_μB": 0.0}, "host_atoms_displaced_over_1_Å_at_the_start": {"B": 3}, "rise_in_the_cell's_pressure_on_insertion_GPa": 4.14, "estimated_change_at_a_relaxed_volume_eV": {"solution_energy": -0.24, "barrier": -0.33}, "at_the_top": {"neighbours": {"B": {"count": 4, "shortest_Å": 2.31, "mean_Å": 2.48}, "Ta": {"count": 5, "shortest_Å": 2.63, "mean_Å": 2.88}}, "charge_e": 0.35, "volume_Å³": 15.8, "moment_μB": 0.0}, "moving_most_across_the_top": "B, 2.6 Å from the guest", "at_the_end": {"neighbours": {"B": {"count": 4, "shortest_Å": 2.18, "mean_Å": 2.43}, "Ta": {"count": 6, "shortest_Å": 2.64, "mean_Å": 2.96}}, "charge_e": 0.3, "volume_Å³": 16.3, "moment_μB": 0.0}, "jump_Å": 2.87, "neighbours_left_behind": 4, "other_atoms_that_moved_over_1_Å": ["B 2.2", "B 1.8", "Ta 1.7", "B 1.4"], "band": [[0.0, 0.0], [0.1, 0.21], [0.4, 0.81], [0.5, 0.83], [0.6, 0.84], [1.1, 1.2], [1.9, 1.51], [2.3, 3.12], [2.9, 2.35]], "other_bands'_tops_eV": ["3.70", "3.85"], "proposed_paths_that_gave_no_band": 1, "moved_with_spin": false, "rise_in_the_cell's_pressure_from_start_to_top_GPa": 2.15}}, {"cell": 1, "solution_energy_eV": {"r²SCAN": 4.03, "PBEsol": 3.62, "RPBE": 4.01}, "barrier_eV": {"r²SCAN": 2.35, "PBEsol": 2.41, "RPBE": 2.27}, "top_over_the_element_eV": {"r²SCAN": 6.39, "PBEsol": 6.03, "RPBE": 6.28}, "end_over_start_eV": {"r²SCAN": 1.33, "PBEsol": 1.37, "RPBE": 1.3}, "log10_of_the_hop's_rate_per_s": {"100 °C": {"r²SCAN": -18.9, "PBEsol": -19.7, "RPBE": -17.8, "spread": 1.9}, "400 °C": {"r²SCAN": -4.5, "PBEsol": -4.9, "RPBE": -3.9, "spread": 1.0}}, "in_r²SCAN": {"start's_distance_from_the_void_Å": 1.0, "at_the_start": {"neighbours": {"B": {"count": 5, "shortest_Å": 2.39, "mean_Å": 2.43}, "Ta": {"count": 7, "shortest_Å": 2.68, "mean_Å": 3.13}}, "charge_e": 0.73, "volume_Å³": 14.2, "moment_μB": 0.0}, "host_atoms_displaced_over_1_Å_at_the_start": {"B": 2}, "rise_in_the_cell's_pressure_on_insertion_GPa": 3.33, "estimated_change_at_a_relaxed_volume_eV": {"solution_energy": -0.15, "barrier": -0.2}, "at_the_top": {"neighbours": {"B": {"count": 5, "shortest_Å": 2.25, "mean_Å": 2.38}, "Ta": {"count": 6, "shortest_Å": 2.55, "mean_Å": 2.85}}, "charge_e": 0.28, "volume_Å³": 14.5, "moment_μB": 0.0}, "moving_most_across_the_top": "the guest", "at_the_end": {"neighbours": {"B": {"count": 6, "shortest_Å": 2.23, "mean_Å": 2.39}, "Ta": {"count": 6, "shortest_Å": 2.57, "mean_Å": 2.89}}, "charge_e": 0.38, "volume_Å³": 14.0, "moment_μB": 0.0}, "jump_Å": 3.46, "neighbours_left_behind": 8, "other_atoms_that_moved_over_1_Å": ["B 2.6", "B 2.1", "B 1.4", "B 1.1"], "band": [[0.0, 0.0], [0.2, 1.72], [0.4, 1.3], [0.5, 1.8], [1.8, 2.08], [1.8, 1.84], [1.7, 1.06], [2.3, 2.07], [3.0, 2.5], [3.3, 1.63], [3.5, 1.49]], "band's_warnings": ["neb_end_point"], "other_bands'_tops_eV": ["2.77 (unfinished)", "3.27 (unfinished)"], "proposed_paths_that_gave_no_band": 1, "moved_with_spin": false, "rise_in_the_cell's_pressure_from_start_to_top_GPa": 1.63}}, {"cell": 2, "doubts": ["Some of these results are doubtful; see the notes after them."], "solution_energy_eV": {"r²SCAN": 3.94, "PBEsol": 3.67, "RPBE": 3.92}, "barrier_eV": {"r²SCAN": 2.32, "PBEsol": 2.43, "RPBE": 2.22}, "top_over_the_element_eV": {"r²SCAN": 6.26, "PBEsol": 6.1, "RPBE": 6.14}, "end_over_start_eV": {"r²SCAN": 1.31, "PBEsol": 1.29, "RPBE": 1.18}, "log10_of_the_hop's_rate_per_s": {"100 °C": {"r²SCAN": -18.4, "PBEsol": -20.0, "RPBE": -17.0, "spread": 3.0}, "400 °C": {"r²SCAN": -4.2, "PBEsol": -5.1, "RPBE": -3.4, "spread": 1.7}}, "in_r²SCAN": {"start's_distance_from_the_void_Å": 1.7, "at_the_start": {"neighbours": {"B": {"count": 2, "shortest_Å": 2.23, "mean_Å": 2.26}, "Ta": {"count": 6, "shortest_Å": 2.62, "mean_Å": 2.83}}, "charge_e": -0.01, "volume_Å³": 16.7, "moment_μB": 0.0, "atoms_near": "B -1.96 -0.72 0.78; B 0.22 2.16 -0.75; Ta 0.79 -0.17 -2.49; Ta -0.22 -0.31 2.64; B 0.56 -2.55 -1.09; B -2.75 0.67 0.17; Ta 2.27 -1.68 0.34; Ta -1.05 2.32 1.27; B 2.04 0.84 1.98; Ta -1.68 -1.90 -1.55; Ta 2.62 1.48 -0.26; B -0.70 1.88 -2.29; B -1.83 -1.86 2.09; B -2.43 -2.46 0.55; B 1.11 -2.46 2.24; B -3.28 0.10 -1.39; B 3.06 -0.53 -1.77"}, "host_atoms_displaced_over_1_Å_at_the_start": {"B": 5}, "rise_in_the_cell's_pressure_on_insertion_GPa": 4.56, "estimated_change_at_a_relaxed_volume_eV": {"solution_energy": -0.32, "barrier": -0.17}, "at_the_top": {"neighbours": {"B": {"count": 5, "shortest_Å": 2.35, "mean_Å": 2.52}, "Ta": {"count": 6, "shortest_Å": 2.54, "mean_Å": 2.89}}, "charge_e": 0.23, "volume_Å³": 15.1, "moment_μB": 0.0}, "moving_most_across_the_top": "B, 2.4 Å from the guest", "at_the_end": {"neighbours": {"B": {"count": 5, "shortest_Å": 2.16, "mean_Å": 2.47}, "Ta": {"count": 6, "shortest_Å": 2.64, "mean_Å": 2.87}}, "charge_e": 0.4, "volume_Å³": 14.3, "moment_μB": 0.0}, "jump_Å": 3.18, "neighbours_left_behind": 4, "other_atoms_that_moved_over_1_Å": ["B 3.2", "B 2.8", "B 2.6", "B 1.3", "B 1.2"], "band": [[0.0, 0.0], [0.1, 1.34], [0.3, 1.32], [1.1, 2.04], [1.6], [1.2, 1.32], [1.1, 1.22], [1.9, 1.63], [2.3, 2.23], [2.9, 1.78], [3.2, 1.35]], "band's_warnings": ["neb_end_point"], "other_bands'_tops_eV": ["4.69 (unfinished)"], "moved_with_spin": false, "rise_in_the_cell's_pressure_from_start_to_top_GPa": 1.08}, "notes_on_the_results": {"doubts": ["The motion across the top is chiefly that of other atoms, so the barrier of the hopping atom's own step may differ."]}}, {"cell": 2, "took_the_site_of_a_host_atom": "B", "barrier_eV": {"PBEsol": 2.06, "RPBE": 1.72}, "end_over_start_eV": {"PBEsol": 1.67, "RPBE": 1.42}, "log10_of_the_hop's_rate_per_s": {"100 °C": {"r²SCAN": -12.0, "PBEsol": -15.0, "RPBE": -10.3, "spread": 4.7}, "400 °C": {"r²SCAN": -0.7, "PBEsol": -2.3, "RPBE": 0.3, "spread": 2.6}}, "in_r²SCAN": {"start's_distance_from_the_void_Å": 1.7, "at_the_start": {"neighbours": {"B": {"count": 3, "shortest_Å": 2.19, "mean_Å": 2.35}, "Ta": {"count": 7, "shortest_Å": 2.64, "mean_Å": 2.89}}, "charge_e": 0.17, "volume_Å³": 16.1, "moment_μB": 0.0}, "host_atoms_displaced_over_1_Å_at_the_start": {"B": 4}, "rise_in_the_cell's_pressure_on_insertion_GPa": 4.61, "estimated_change_at_a_relaxed_volume_eV": {"solution_energy": -0.33, "barrier": -0.34}, "at_the_top": {"neighbours": {"B": {"count": 2, "shortest_Å": 2.49, "mean_Å": 2.49}, "Ta": {"count": 9, "mean_Å": 3.08}}, "charge_e": 0.18, "volume_Å³": 17.3, "moment_μB": 0.0, "atoms_near": "B 0.72 2.14 1.04; B -0.17 1.20 2.17; Ta 2.41 -0.84 -0.13; Ta -1.83 -1.86 -0.25; Ta -1.53 2.06 0.74; B 2.37 1.49 0.37; B 2.20 1.23 -1.43; B -2.78 0.72 -0.57; B -2.32 -0.18 -1.80; Ta -0.42 -0.71 -2.94; B -0.82 -2.24 2.12; B 1.00 1.28 -2.75; Ta -1.99 -0.32 2.52; Ta 0.67 3.02 -1.17; Ta 1.95 0.87 2.53; Ta -1.62 1.93 -2.37; Ta 0.99 -3.22 0.92"}, "moving_most_across_the_top": "the guest", "at_the_end": {"neighbours": {"B": {"count": 4, "shortest_Å": 2.46}, "Ta": {"count": 6, "shortest_Å": 2.63, "mean_Å": 2.77}}, "charge_e": 0.09, "volume_Å³": 17.0, "moment_μB": 0.0}, "jump_Å": 3.11, "neighbours_left_behind": 8, "other_atoms_that_moved_over_1_Å": ["B 1.7"], "band": [[0.0, 0.0], [0.5, 0.13], [1.0, 0.16], [1.1, 1.12], [1.1, 1.52], [1.3, 1.47], [1.8, 1.68], [2.4, 1.96], [2.9, 1.75], [3.1, 1.62]], "other_bands'_tops_eV": ["2.19 (unfinished)"], "moved_with_spin": false, "rise_in_the_cell's_pressure_from_start_to_top_GPa": 2.0}}, {"cell": 3, "solution_energy_eV": {"PBEsol": 3.03, "RPBE": 3.48}, "barrier_eV": {"PBEsol": 0.8, "RPBE": 0.75}, "top_over_the_element_eV": {"PBEsol": 3.83, "RPBE": 4.23}, "end_over_start_eV": {"PBEsol": 0.03, "RPBE": -0.05}, "log10_of_the_hop's_rate_per_s": {"100 °C": {"r²SCAN": 1.7, "PBEsol": 2.1, "RPBE": 2.7, "spread": 1.0}, "400 °C": {"r²SCAN": 7.0, "PBEsol": 7.2, "RPBE": 7.5, "spread": 0.5}}, "in_r²SCAN": {"start's_distance_from_the_void_Å": 0.4, "at_the_start": {"neighbours": {"B": {"count": 6, "shortest_Å": 2.19, "mean_Å": 2.48}, "Ta": {"count": 6, "shortest_Å": 2.54, "mean_Å": 2.89}}, "charge_e": 0.41, "volume_Å³": 14.1, "moment_μB": 0.0}, "host_atoms_displaced_over_1_Å_at_the_start": {}, "rise_in_the_cell's_pressure_on_insertion_GPa": 3.4, "estimated_change_at_a_relaxed_volume_eV": {"solution_energy": -0.17, "barrier": -0.02}, "at_the_top": {"neighbours": {"B": {"count": 7, "shortest_Å": 2.29, "mean_Å": 2.51}, "Ta": {"count": 6, "shortest_Å": 2.57, "mean_Å": 2.92}}, "charge_e": 0.42, "volume_Å³": 14.7, "moment_μB": 0.0}, "moving_most_across_the_top": "B, 2.3 Å from the guest", "at_the_end": {"neighbours": {"B": {"count": 3, "shortest_Å": 2.19, "mean_Å": 2.52}, "Ta": {"count": 7, "shortest_Å": 2.67, "mean_Å": 2.84}}, "charge_e": 0.04, "volume_Å³": 16.1, "moment_μB": 0.0}, "jump_Å": 2.73, "neighbours_left_behind": 8, "other_atoms_that_moved_over_1_Å": ["B 2.5", "B 1.6", "B 1.1"], "band": [[0.0, 0.0], [0.3, 0.46], [0.4, 0.83], [0.6, 0.46], [0.8, 0.81], [0.8, 0.69], [1.0, 0.71], [1.2, 0.6], [1.9, 0.53], [2.7, 0.27], [2.7, 0.13]], "other_bands'_tops_eV": ["1.05", "1.27 (unfinished)", "1.29 (unfinished)", "2.59 (unfinished)", "4.41 (unfinished)"], "moved_with_spin": false, "rise_in_the_cell's_pressure_from_start_to_top_GPa": 0.21}}, {"cell": 3, "doubts": ["Some of these results are doubtful; see the notes after them."], "solution_energy_eV": {"r²SCAN": 3.21, "PBEsol": 2.76, "RPBE": 3.29}, "barrier_eV": {"PBEsol": 2.51, "RPBE": 2.22}, "top_over_the_element_eV": {"r²SCAN": 5.6, "PBEsol": 5.27, "RPBE": 5.52}, "end_over_start_eV": {"PBEsol": 2.31, "RPBE": 1.89}, "log10_of_the_hop's_rate_per_s": {"100 °C": {"r²SCAN": -19.4, "PBEsol": -21.0, "RPBE": -17.2, "spread": 3.8}, "400 °C": {"r²SCAN": -4.8, "PBEsol": -5.6, "RPBE": -3.5, "spread": 2.1}}, "in_r²SCAN": {"start's_distance_from_the_void_Å": 0.7, "at_the_start": {"neighbours": {"B": {"count": 6, "shortest_Å": 2.15, "mean_Å": 2.38}, "Ta": {"count": 6, "shortest_Å": 2.7, "mean_Å": 2.89}}, "charge_e": 0.6, "volume_Å³": 13.3, "moment_μB": 0.0}, "host_atoms_displaced_over_1_Å_at_the_start": {"B": 2}, "rise_in_the_cell's_pressure_on_insertion_GPa": 3.27, "estimated_change_at_a_relaxed_volume_eV": {"solution_energy": -0.16, "barrier": -0.18}, "at_the_top": {"neighbours": {"B": {"count": 6, "shortest_Å": 2.17, "mean_Å": 2.39}, "Ta": {"count": 6, "shortest_Å": 2.74, "mean_Å": 2.9}}, "charge_e": 0.54, "volume_Å³": 14.0, "moment_μB": 0.0, "atoms_near": "B -1.73 -0.53 -1.20; B -0.41 1.00 2.01; B 2.25 -0.29 0.50; B 1.50 1.16 1.37; B -0.72 -1.91 -1.58; B -0.27 2.11 -1.58; Ta 1.17 -2.41 0.60; Ta -2.43 0.77 1.04; Ta 2.12 1.50 -0.98; Ta -0.32 0.11 -2.84; B 0.96 -2.21 -1.79; Ta 0.13 2.95 0.69; B -1.72 2.48 -0.53; Ta -2.13 -2.40 0.23; B -2.04 -1.18 2.27; B 1.97 0.16 -2.78; B -0.69 -2.57 2.18; B -1.83 2.06 -2.18; B -2.61 0.40 -2.44"}, "moving_most_across_the_top": "B, 3.3 Å from the guest", "at_the_end": {"neighbours": {"B": {"count": 3, "shortest_Å": 2.18, "mean_Å": 2.4}, "Ta": {"count": 6, "shortest_Å": 2.65, "mean_Å": 2.87}}, "charge_e": 0.14, "volume_Å³": 16.4, "moment_μB": 0.0}, "jump_Å": 2.43, "neighbours_left_behind": 8, "other_atoms_that_moved_over_1_Å": ["B 2.4", "B 2.3", "B 2.1"], "band": [[0.0, 0.0], [0.2, 2.27], [0.2, 1.85], [0.2, 1.27], [0.6, 1.39], [1.9, 1.15], [2.2, 1.4], [2.4, 1.01], [2.4, 1.49], [2.6, 2.21], [2.4, 1.97]], "band's_warnings": ["neb_end_point"], "other_bands'_tops_eV": ["3.57", "5.12 (unfinished)", "6.90 (unfinished)"], "moved_with_spin": false, "rise_in_the_cell's_pressure_from_start_to_top_GPa": 1.53}, "notes_on_the_results": {"doubts": ["The motion across the top is chiefly that of other atoms, so the barrier of the hopping atom's own step may differ."]}}], "run_times": ["a search for paths on the learned potential PET-MAD-S 1.6 (121 atoms): 3,340 s on 16 vCPUs (Intel Xeon).", "r²SCAN relaxations and elastic bands in our DFT code, for a guest in a void, 16 runs (121 atoms): 16 to 76 s each on one H100.", "searches for saddles and their ends with a learned potential, and not DFT, 7 runs (121 atoms): 32 to 133 s each on one shared H100.", "searches for lower electronic states, and single points in r²SCAN, PBEsol and RPBE, in our DFT code, 6 runs (121 atoms): 70 to 75 s each on one H100.", "a search for paths on the learned potential PET-MAD-S 1.6 (121 atoms): 1,489 s on 4 vCPUs (Intel Xeon).", "r²SCAN relaxation of an element's crystal in our DFT code (1 atoms): 19 s on 8 vCPUs (AMD EPYC).", "PBEsol relaxation of an element's crystal in our DFT code (1 atoms): 16 s on 8 vCPUs (AMD EPYC).", "RPBE relaxation of an element's crystal in our DFT code (1 atoms): 20 s on 8 vCPUs (AMD EPYC).", "searches for lower electronic states, and single points in r²SCAN, PBEsol and RPBE, in our DFT code, 3 runs (120 atoms): 27 to 29 s each on one H200."]}